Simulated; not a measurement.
{"formula": "Sr2CaP2", "space_group": "Cmc2_1", "property": "spin–orbit splittings at the band edges", "method": {"name": "r²SCAN with spin–orbit coupling", "program": "dft", "known_error": "In our tests on 11 semiconductors with no atom heavier than tellurium, r²SCAN's split-off energies were typically 5% under the measured ones (in Carrier and Wei, arXiv:cond-mat/0403409), while its gaps are usually too narrow, and its spin splittings have had only one test against measurement (Sakano et al., arXiv:1205.3005)."}, "notes": ["The bands, and so the gap, were made self-consistent with spin–orbit coupling, with no atom moved.", "Coordinates of k are in the reciprocal axes of the conventional cell.", "The remaining notes are on the crystal's structure and ground state.", "The gap in r²SCAN+rVV10 is typically 20 to 30% too narrow, by our tests."], "structure": {"cell": {"a": 4.49, "b": 17.116, "c": 7.728}, "sites": [["Sr", "4a", 0, 0.0436, 0], ["Sr", "4a", 0, 0.2034, 0.3419], ["Ca", "4a", 0, 0.4033, 0.1477], ["P", "4a", 0, 0.1792, 0.7453], ["P", "4a", 0, 0.4407, 0.7902]], "relaxed_in": "r²SCAN+rVV10", "starting_structure": "a calculated one, made by putting other elements into a structure from the Materials Project or the Crystallography Open Database and relaxing it with the learned potential PET-OMat"}, "values": {"r²SCAN_gap_without_the_coupling_eV": 1.73, "r²SCAN_gap_with_the_coupling_eV": 1.73, "valence_top_at": "zone-boundary point k = (0, 1, 0)", "conduction_bottom_at": "zone-boundary point k = (0, 1, 0)", "valence_spin_splitting_meV": 0, "valence_spin_splitting_coefficient_α_eV_Å": "under 0.05", "conduction_spin_splitting_meV": 0, "conduction_spin_splitting_coefficient_α_eV_Å": "under 0.05"}, "ground_state": {"method": "r²SCAN+rVV10", "program": "dft", "energy_above_hull_meV_per_atom": 23, "magnetic_order": "none"}, "notes_on_the_results": {"notes": ["Without the coupling, neither edge is a threefold level that lies clear of the other bands, so no split-off energy is given.", "Spins at the valence edge: the band's two branches lie within 1 meV of each other. Near the zone-boundary point k = (0, 1, 0) they have no splitting that is linear in k, or one with a coefficient under 0.05 eV Å. The fit gives about 0.038, which is too small to be resolved here.", "Spins at the conduction edge: the band's two branches lie within 1 meV of each other. Near the zone-boundary point k = (0, 1, 0) they have no splitting that is linear in k, or one with a coefficient under 0.05 eV Å. The fit gives about 0.012, which is too small to be resolved here."]}, "run_times": {"this_property": ["r²SCAN single point, 2 runs (10 atoms): 10 s (45 k-points) and 18 s (160 k-points) on 4 vCPUs (AMD EPYC).", "r²SCAN single point with band energies, 3 runs (10 atoms, 45 k-points): from 12 s (bands at 14 k-points) to 29 s (bands at 62 k-points) on 4 vCPUs (AMD EPYC), summing to 53 s.", "r²SCAN+SOC single point with band energies (10 atoms, 45 k-points, with a search for the band edges over many further k-points): 34 s on 16 vCPUs (AMD EPYC).", "Together these used 14 vCPU-minutes."]}}